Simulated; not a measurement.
{"formula": "Y2Cu2Al3", "space_group": "C2/m", "property": "relaxed structure and formation energy", "method": {"name": "r²SCAN", "program": "dft", "known_error": "On alloys and other crystals with few anions or none in our tests, it missed measured formation enthalpies by 0.05 eV per atom and volumes by 1.5% on average. Its competing phases and elements may have used any of our builds. Put on one zero, their energies agreed within 0.13 meV per atom in nine of ten, but about one magnetic run in fifty ended in another state."}, "notes": ["The hull is built from a list of measured and predicted phases of these elements, in the same method. Most of those were relaxed by a learned potential and then loosely by DFT, which in a few left the potential's cell as it was.", "In our tests the cohesive energies of 22 transition metals missed by 0.4 eV per atom on average, and a compound carries its elements' errors in proportion.", "The states at the Fermi level are averaged over about 0.1 eV.", "A label such as Al1 counts that element's sites, in the structure's order.", "The formation energy is relative to hcp Y (ferromagnetic in r²SCAN, unlike the real metal; the moments lower that metal by about 40 meV per Y atom), fcc Cu and fcc Al.", "Our list of phases has no other structure of this formula, so none was compared."], "structure": {"cell": {"a": 10.364, "b": 4.105, "c": 6.873, "beta": 117.02}, "sites": [["Y", "4i", 0.3574, 0, 0.219], ["Cu", "4i", 0.3593, 0, 0.7797], ["Al", "2a", 0, 0, 0], ["Al", "4i", 0.1286, 0, 0.437]], "relaxed_in": "r²SCAN", "before_relaxation": {"source": "a calculated one from the Alexandria database", "space_group": "C2/m", "cell": {"a": 10.337, "b": 4.17, "c": 6.828, "beta": 116.15}, "sites": [["Y", "4i", 0.3547, 0, 0.2188], ["Cu", "4i", 0.3586, 0, 0.773], ["Al", "2a", 0, 0, 0], ["Al", "4i", 0.1203, 0, 0.4371]]}}, "values": {"formation_energy_eV_per_atom": -0.464, "energy_above_hull_meV_per_atom": 39, "cohesive_energy_eV_per_atom": 4.29, "band_gap_eV": 0.0, "states_at_fermi_level_per_eV_per_atom": 0.41, "unenhanced_sommerfeld_coefficient_mJ_per_K2_per_mol_of_atoms": 0.97, "density_g_per_cm3": 4.92, "volume_Å3_per_atom": 18.6, "magnetic_order": "none", "dimensions_of_bonding": 3, "is_polar": false, "nearest_neighbours_Å": {"Cu–Al": 2.48, "Y–Cu": 2.93}, "neighbours": {"Y": "4 Cu (1 at 2.93, 1 at 3.03 and 2 at 3.05 Å), 8 Al at 3.08 to 3.33 Å and 3 Y (2 at 3.48 and 1 at 3.64 Å)", "Cu": "5 Al (1 at 2.48 and 4 at 2.57 Å) and 4 Y (1 at 2.93, 1 at 3.03 and 2 at 3.05 Å)", "Al1": "4 Cu at 2.57 Å, 2 Al at 2.68 Å and 6 Y (4 at 3.27 and 2 at 3.30 Å) [icosahedron]", "Al2": "3 Cu (1 at 2.48 and 2 at 2.57 Å), 4 Al (1 at 2.68, 2 at 3.05 and 1 at 3.16 Å) and 5 Y (2 at 3.08, 2 at 3.25 and 1 at 3.33 Å)"}, "shortest_distances_of_other_pairs_Å": {"Cu–Cu": 3.11}, "lowest_mixture_of_other_formulas": [{"formula": "YCuAl", "space_group": "P-62m", "share_of_atoms": 0.5, "formation_energy_eV_per_atom": -0.483, "structure_is_from": "the Materials Project"}, {"formula": "Y2Cu5Al5", "space_group": "Pmmm", "share_of_atoms": 0.286, "formation_energy_eV_per_atom": -0.481, "structure_is_from": "Alexandria"}, {"formula": "YAl2", "space_group": "Fd-3m", "share_of_atoms": 0.214, "formation_energy_eV_per_atom": -0.581, "structure_is_from": "the Materials Project"}], "energy_above_that_mixture_meV_per_atom": 39}, "notes_on_the_results": {"notes": ["DFT reaches this structure both by itself and after a learned potential has taken the relaxation's first steps. No distortion of lower symmetry was looked for, except any that an order of spins or orbitals brings, so the crystal may be unstable against one.", "The relaxed crystal is itself among the listed phases, one from Alexandria.", "No lower state came from starting with parallel or opposed spins."]}, "run_times": {"relaxation_and_ground_state": ["The learned potential PET-MAD, first guess at the structure, which DFT may not use (7 atoms): 17 s on 4 vCPUs (AMD EPYC).", "r²SCAN single point, 10 runs (7 atoms): from 8 s (240 k-points, light settings) to 28 s (240 k-points, spin-polarised, light settings) on 4 vCPUs (AMD EPYC), summing to 2.5 min.", "r²SCAN single point, 4 runs (14 atoms, spin-polarised, light settings): from 10 s to 14 s (both of those: 120 k-points) on 16 vCPUs (AMD EPYC), summing to 45 s.", "r²SCAN relaxation, 2 runs (7 atoms): 12 s (288 k-points, 7 steps) and 12 s (672 k-points, 3 steps) on 16 vCPUs (AMD EPYC).", "r²SCAN relaxation (7 atoms, 108 k-points, 4 steps): 12 s on 4 vCPUs (AMD EPYC).", "r²SCAN single point with band energies (7 atoms, 360 k-points, bands at 418 k-points): 10 s on 16 vCPUs (AMD EPYC).", "Together these used 33 vCPU-minutes."]}}